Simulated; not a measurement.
{"formula": "CuMgScS3", "space_group": "P2_1/m", "property": "spin–orbit splittings at the band edges", "method": {"name": "r²SCAN with spin–orbit coupling", "program": "dft", "known_error": "In our tests on 11 semiconductors with no atom heavier than tellurium, r²SCAN's split-off energies were typically 5% under the measured ones (in Carrier and Wei, arXiv:cond-mat/0403409), while its gaps are usually too narrow, and its spin splittings have had only one test against measurement (Sakano et al., arXiv:1205.3005)."}, "notes": ["The bands, and so the gap, were made self-consistent with spin–orbit coupling, with no atom moved.", "The crystal has an inversion, which with time reversal keeps every level twofold, so no band's spins are split.", "Coordinates of k are in the reciprocal axes of the conventional cell.", "The remaining notes are on the crystal's structure and ground state.", "r²SCAN puts Cu's and Ag's filled d levels too high, so such a compound's gap is typically 0.6 to 1.1 eV too narrow, and can close."], "values": {"r²SCAN_gap_without_the_coupling_eV": 0.71, "r²SCAN_gap_with_the_coupling_eV": 0.71, "valence_top_at": "Γ", "conduction_bottom_at": "zone-boundary point k = (0, 0, 0.5)", "valence_spin_splitting_meV": 0, "valence_spin_splitting_coefficient_α_eV_Å": 0, "conduction_spin_splitting_meV": 0, "conduction_spin_splitting_coefficient_α_eV_Å": 0}, "structure": {"cell": {"a": 7.115, "b": 3.599, "c": 8.578, "beta": 102.02}, "sites": [["Cu", "2e", 0.0931, 0.25, 0.0827], ["Mg", "2e", 0.2163, 0.25, 0.7737], ["Sc", "2e", 0.6811, 0.25, 0.6718], ["S", "2e", 0.0686, 0.25, 0.3416], ["S", "2e", 0.5879, 0.25, 0.3533], ["S", "2e", 0.7326, 0.25, 0.9809]], "relaxed_in": "r²SCAN", "starting_structure": "a calculated one from the Open Quantum Materials Database"}, "ground_state": {"method": "r²SCAN", "program": "dft", "energy_above_hull_meV_per_atom": 109, "magnetic_order": "none"}, "notes_on_the_results": {"notes": ["Without the coupling, neither edge is a threefold level that lies clear of the other bands, so no split-off energy is given."]}, "run_times": {"this_property": ["r²SCAN+SOC single point with band energies (12 atoms, 84 k-points, with a search for the band edges over many further k-points): 16 s on 16 vCPUs (AMD EPYC)."]}}